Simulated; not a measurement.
{"material": "amorphous SiO₂/largely crystalline HfO₂ with an oxide layer of 75% B and 25% Pm", "family": "dipole layers between amorphous silica and largely crystalline hafnia", "design": {"dopant": "B", "codopant": "Pm", "share": 25}, "added_cations_1e14_per_cm2": {"B": 5.44, "Pm": 1.81}, "method": "Learned potentials made this structure. NEP89 quenched the two films, and PET-MAD relaxed them, and then, with every mass set to 25 u, melted the middle of the stack at 5000 K, held it at 3200 K for 4.5 ps, cooled it to 1400 K in 9 ps and then to 100 K, and relaxed it. r²SCAN in our DFT code at 500 eV (PAW, Γ point, dipole correction) then relaxed it for up to 12 steps, towards 0.12 eV/Å. Atoms tagged 0 stayed where the potentials put them, and those tagged 2 moved as one body. The undoped stacks' and crystalline oxides' values were calculated beforehand in our DFT code, with the same PAW files. A threshold shift is the vacuum step of a blank, which is the same stack with a layer of HfO₂, less this stack's. The learned potential is poor for open 4f shells, so it melted La in place of Pm, and only the DFT relaxation tells the two apart. There Pm is trivalent, with its 4f electrons held in the core, so their levels are left out of the gap.", "check_against_measurements": "This method missed its check: for six elements, differences between mean shifts were 0.32 V off, where 0.25 was allowed and predicting no change gives 0.44. That supports a large change's direction, and not its size. The other quantities are unchecked. No measured shift was compared for B. No measured shift was compared for Pm.", "limits": "There is no silicon channel, gate metal or fixed charge, and the layer was put at the interface by hand. The potentials have no explicit long-range electrostatics. PET-MAD's energies favour large dipoles more than r²SCAN's do, so it probably exaggerates differences between layers. The slab's free faces can set its gap. The melt's height is fixed by an assumed volume for each oxide, which the added thickness mostly repeats.", "note": "This is one small glass. Its step scatters from glass to glass by 0.6 to 1.2 V, depending on the layer, so only the mean of many is a prediction. A state's shares are as our DFT code divides it among the atoms, and another division would give other shares.", "caution": "Some of these results are doubtful; see the notes after them.", "zero_of_the_shifts": "The blank only adds HfO₂ to HfO₂, which should shift nothing, yet its vacuum step lies 0.26 ± 0.05 V from that of the stack with no layer, for an unknown cause. So the zero of these shifts is unsure by about that much, and those from the blank were mostly more negative than the measured ones.", "threshold_shift_of_all_cells_V": {"mean": -0.311, "standard_error": 0.077, "cells": 128, "mean_from_the_stack_with_no_layer": -0.047}, "r2SCAN": {"vacuum_step_hafnia_less_silica_eV": -1.257, "slab_gap_eV": 4.205, "highest_filled_state_shares": {"O": 0.94, "Si": 0.0, "Hf": 0.04, "B": 0.01, "Pm": 0.0}, "lowest_empty_state_shares": {"O": 0.4, "Si": 0.0, "Hf": 0.6, "B": 0.0, "Pm": 0.0}, "threshold_shift_V": -0.746, "largest_force_left_eV_per_angstrom": 0.102, "dopants": {"B": {"effective_coordination_number": 2.99, "oxygen_bond_angstrom": 1.368, "share_of_its_oxygens_on_Si": 0.44, "share_of_its_oxygens_on_Hf": 0.44}, "Pm": {"effective_coordination_number": 5.12, "oxygen_bond_angstrom": 2.386, "share_of_its_oxygens_on_Si": 0.54, "share_of_its_oxygens_on_Hf": 0.38}}, "Si_O_Si_bridges": 41, "oxygens_on_one_Si": 14, "O_O_bonds": 0}, "structure_from_the_learned_potentials": {"cell_angstrom": [10.5, 10.5, 30.0], "elements": "O O Si O Si Si Si O O O O Si O O O O O O O Si O Si O Si O Si Si O O Si O Si O O O O O Si O O Si O Si Si O O Si O O O O Si Si O O O Si O Si O O O O O O O O Si O Si Si O Hf O O Hf O Hf O O Hf O Hf O O O O O Hf Hf O O Hf O O O O Hf O O Hf O O O O O O O Hf Hf O O O O Hf O Hf O Hf Hf O O Hf Hf Hf O O Hf O O Hf O Hf O O O O Hf O Hf O O O O B Pm B O B O O B O B Pm O B O O O O O O O", "tags": "01110001101101101001010101101101101111000100010111111011000110001001110122111111122221211221121121211211112212212122222112221121222221112211212111111111111111111111", "positions_angstrom": [[1.367, 3.552, 9.474], [0.186, 4.644, 11.618], [6.942, 4.719, 9.983], [3.331, 2.374, 13.782], [2.68, 0.043, 7.679], [1.785, 3.06, 7.977], [7.221, 2.867, 6.362], [5.274, 2.174, 11.776], [9.076, 9.297, 11.471], [1.906, 1.447, 7.91], [6.81, 8.308, 11.681], [3.703, 8.25, 12.798], [5.672, 4.278, 9.066], [0.073, 9.038, 14.353], [4.522, 4.705, 13.778], [3.459, 10.0, 9.025], [1.817, 4.353, 14.354], [0.466, 3.497, 7.052], [2.461, 7.602, 9.004], [0.708, 3.769, 15.406], [6.526, 1.433, 5.961], [0.975, 7.649, 14.403], [8.234, 2.994, 7.714], [7.572, 9.634, 11.038], [9.153, 5.465, 6.985], [10.004, 5.59, 17.651], [8.862, 2.063, 14.196], [6.089, 9.77, 7.195], [7.722, 2.552, 13.162], [6.88, 2.204, 11.788], [8.081, 5.749, 9.303], [0.093, 8.892, 11.246], [1.439, 2.054, 11.541], [5.876, 3.805, 6.575], [4.502, 9.446, 13.488], [0.357, 7.306, 11.38], [6.308, 5.756, 11.056], [1.378, 3.598, 11.121], [10.291, 7.312, 8.298], [7.688, 7.738, 7.773], [4.943, 3.433, 7.886], [9.802, 3.296, 14.695], [8.811, 6.591, 8.105], [9.366, 3.856, 6.832], [3.839, 0.305, 6.531], [3.616, 8.711, 11.168], [5.399, 0.698, 6.927], [2.742, 4.195, 11.873], [8.604, 6.288, 12.176], [8.681, 6.179, 16.87], [4.253, 6.749, 12.664], [10.204, 6.076, 12.233], [7.055, 6.726, 12.118], [5.242, 8.067, 8.985], [7.448, 3.343, 10.716], [0.154, 6.399, 13.754], [3.756, 8.474, 9.556], [8.5, 3.417, 5.443], [6.584, 8.789, 8.362], [7.257, 0.608, 11.571], [2.266, 7.992, 13.489], [1.533, 9.385, 7.382], [3.312, 3.668, 7.675], [7.314, 9.8, 9.411], [9.866, 0.955, 13.566], [0.505, 9.265, 9.775], [5.182, 1.82, 8.118], [0.551, 10.395, 13.616], [0.405, 4.89, 16.503], [3.106, 3.984, 13.455], [1.046, 8.33, 8.561], [1.003, 9.9, 12.126], [8.429, 9.633, 23.023], [4.931, 0.568, 24.55], [3.834, 8.276, 16.653], [1.206, 1.271, 17.677], [1.38, 7.672, 20.798], [4.817, 6.87, 17.767], [8.516, 9.375, 20.83], [5.292, 6.821, 20.116], [10.053, 3.264, 20.338], [10.177, 5.501, 22.741], [1.425, 4.382, 23.027], [3.179, 0.245, 22.738], [3.178, 5.492, 22.732], [2.888, 1.603, 18.817], [10.179, 0.25, 22.73], [9.576, 1.237, 17.274], [1.886, 8.213, 17.564], [6.679, 6.968, 24.123], [1.427, 0.567, 24.551], [4.316, 5.337, 16.612], [4.508, 0.116, 19.172], [1.424, 3.009, 24.501], [3.012, 6.839, 18.705], [8.354, 4.36, 21.0], [4.924, 3.01, 24.505], [6.742, 5.211, 20.012], [3.177, 2.966, 22.545], [8.036, 6.974, 20.07], [6.62, 2.152, 20.603], [8.426, 5.821, 24.557], [6.738, 3.384, 19.157], [1.486, 3.888, 20.809], [1.42, 2.48, 16.094], [0.199, 1.594, 19.418], [10.178, 8.224, 22.544], [6.678, 8.222, 22.54], [6.644, 8.544, 20.263], [10.179, 6.971, 24.129], [4.928, 5.819, 24.546], [6.658, 5.804, 18.062], [10.179, 2.974, 22.543], [1.527, 10.05, 16.946], [3.179, 6.966, 24.12], [3.178, 8.218, 22.536], [10.18, 1.717, 24.125], [6.68, 0.249, 22.733], [6.679, 1.715, 24.128], [3.344, 3.142, 20.206], [8.599, 1.737, 20.596], [8.43, 0.567, 24.551], [1.428, 9.632, 23.022], [3.179, 1.715, 24.129], [9.989, 7.853, 20.221], [5.046, 4.197, 20.954], [8.428, 8.262, 24.496], [3.319, 7.817, 20.444], [4.928, 8.26, 24.494], [8.43, 3.009, 24.499], [4.928, 4.378, 23.026], [6.679, 5.497, 22.735], [8.429, 4.384, 23.028], [4.648, 1.567, 20.595], [5.161, 0.892, 17.381], [2.905, 9.366, 19.248], [1.43, 8.261, 24.495], [4.93, 9.632, 23.022], [4.333, 3.012, 16.504], [8.902, 0.316, 19.151], [1.43, 5.82, 24.552], [3.719, 0.921, 15.627], [6.673, 2.97, 22.548], [1.313, 7.339, 15.91], [4.406, 1.687, 16.574], [5.672, 9.451, 15.868], [2.891, 1.372, 14.633], [0.188, 6.878, 18.407], [8.501, 0.726, 16.586], [8.061, 1.25, 15.383], [9.761, 4.438, 18.759], [5.042, 5.893, 13.365], [6.354, 6.295, 13.537], [7.366, 6.449, 17.048], [3.407, 0.913, 11.698], [10.296, 9.379, 19.04], [4.161, 4.167, 17.247], [3.821, 4.125, 18.57], [7.829, 10.263, 17.258], [5.64, 8.812, 18.49], [6.581, 7.336, 16.365], [1.958, 0.518, 14.123], [6.71, 0.264, 19.697], [4.832, 9.329, 20.948]]}, "structure_after_r2SCAN": {"cell_angstrom": [10.5, 10.5, 30.0], "elements": "O O Si O Si Si Si O O O O Si O O O O O O O Si O Si O Si O Si Si O O Si O Si O O O O O Si O O Si O Si Si O O Si O O O O Si Si O O O Si O Si O O O O O O O O Si O Si Si O Hf O O Hf O Hf O O Hf O Hf O O O O O Hf Hf O O Hf O O O O Hf O O Hf O O O O O O O Hf Hf O O O O Hf O Hf O Hf Hf O O Hf Hf Hf O O Hf O O Hf O Hf O O O O Hf O Hf O O O O B Pm B O B O O B O B Pm O B O O O O O O O", "tags": "01110001101101101001010101101101101111000100010111111011000110001001110122111111122221211221121121211211112212212122222112221121222221112211212111111111111111111111", "positions_angstrom": [[1.367, 3.552, 9.474], [0.212, 4.704, 11.617], [6.928, 4.743, 9.987], [3.278, 2.494, 13.833], [2.68, 0.043, 7.679], [1.785, 3.06, 7.977], [7.221, 2.867, 6.362], [5.243, 2.189, 11.791], [9.09, 9.354, 11.473], [1.906, 1.447, 7.91], [6.831, 8.333, 11.687], [3.645, 8.378, 12.82], [5.672, 4.278, 9.066], [0.019, 9.14, 14.316], [4.487, 4.821, 13.82], [3.459, 10.0, 9.025], [1.785, 4.5, 14.395], [0.466, 3.497, 7.052], [2.461, 7.602, 9.004], [0.63, 3.936, 15.41], [6.526, 1.433, 5.961], [0.91, 7.749, 14.412], [8.234, 2.994, 7.714], [7.579, 9.665, 11.04], [9.153, 5.465, 6.985], [9.865, 5.75, 17.675], [8.823, 2.195, 14.17], [6.089, 9.77, 7.195], [7.679, 2.634, 13.13], [6.844, 2.232, 11.772], [8.081, 5.749, 9.303], [0.112, 8.956, 11.261], [1.52, 2.133, 11.592], [5.876, 3.805, 6.575], [4.295, 9.719, 13.418], [0.392, 7.375, 11.418], [6.292, 5.797, 11.042], [1.418, 3.655, 11.13], [10.291, 7.312, 8.298], [7.688, 7.738, 7.773], [4.943, 3.433, 7.886], [9.761, 3.438, 14.645], [8.811, 6.591, 8.105], [9.366, 3.856, 6.832], [3.839, 0.305, 6.531], [3.59, 8.715, 11.166], [5.399, 0.698, 6.927], [2.737, 4.332, 11.903], [8.624, 6.315, 12.098], [8.535, 6.347, 16.912], [4.374, 6.965, 12.858], [10.219, 6.131, 12.235], [7.074, 6.743, 12.107], [5.242, 8.067, 8.985], [7.423, 3.357, 10.697], [0.093, 6.486, 13.776], [3.756, 8.474, 9.556], [8.5, 3.417, 5.443], [6.584, 8.789, 8.362], [7.244, 0.64, 11.562], [2.224, 8.04, 13.509], [1.533, 9.385, 7.382], [3.312, 3.668, 7.675], [7.314, 9.8, 9.411], [9.809, 1.061, 13.556], [0.505, 9.265, 9.775], [5.182, 1.82, 8.118], [0.504, 10.511, 13.605], [0.258, 5.039, 16.515], [3.07, 4.109, 13.487], [1.046, 8.33, 8.561], [1.004, 10.001, 12.13], [8.256, 9.795, 23.08], [4.758, 0.731, 24.608], [3.697, 8.481, 16.732], [1.054, 1.465, 17.719], [1.203, 8.039, 20.821], [4.641, 7.047, 17.827], [8.354, 9.566, 20.875], [5.129, 7.027, 20.153], [9.889, 3.435, 20.387], [10.003, 5.663, 22.799], [1.251, 4.544, 23.084], [3.006, 0.407, 22.796], [3.004, 5.655, 22.79], [2.727, 1.808, 18.875], [10.006, 0.412, 22.788], [9.438, 1.432, 17.312], [1.734, 8.403, 17.588], [6.506, 7.131, 24.181], [1.254, 0.729, 24.609], [4.151, 5.534, 16.648], [4.352, 0.345, 19.255], [1.251, 3.171, 24.558], [2.844, 7.045, 18.775], [8.17, 4.521, 21.049], [4.751, 3.173, 24.562], [6.581, 5.406, 20.05], [3.003, 3.129, 22.602], [7.868, 7.158, 20.125], [6.469, 2.362, 20.66], [8.253, 5.983, 24.615], [6.561, 3.581, 19.196], [1.317, 4.067, 20.863], [1.322, 2.64, 16.118], [0.037, 1.761, 19.473], [10.004, 8.386, 22.602], [6.505, 8.384, 22.598], [6.484, 8.74, 20.32], [10.005, 7.133, 24.187], [4.755, 5.982, 24.604], [6.502, 6.02, 18.103], [10.006, 3.136, 22.601], [1.347, 10.244, 16.998], [3.006, 7.128, 24.177], [3.005, 8.38, 22.593], [10.006, 1.879, 24.182], [6.507, 0.412, 22.791], [6.506, 1.877, 24.186], [3.184, 3.346, 20.257], [8.436, 1.926, 20.641], [8.256, 0.73, 24.608], [1.255, 9.794, 23.08], [3.005, 1.878, 24.186], [9.809, 8.058, 20.241], [4.884, 4.393, 21.007], [8.254, 8.425, 24.554], [3.149, 8.05, 20.489], [4.754, 8.423, 24.552], [8.257, 3.171, 24.556], [4.754, 4.54, 23.083], [6.506, 5.659, 22.792], [8.255, 4.546, 23.086], [4.49, 1.783, 20.667], [5.03, 1.101, 17.469], [2.78, 9.576, 19.261], [1.257, 8.423, 24.553], [4.756, 9.794, 23.08], [4.182, 3.202, 16.572], [8.724, 0.516, 19.183], [1.257, 5.982, 24.61], [3.592, 1.082, 15.721], [6.5, 3.133, 22.605], [1.212, 7.496, 15.942], [4.264, 1.878, 16.648], [5.575, 9.661, 16.162], [2.787, 1.524, 14.699], [0.043, 7.036, 18.449], [8.372, 0.944, 16.597], [7.998, 1.43, 15.372], [9.62, 4.599, 18.791], [5.095, 5.983, 13.455], [6.448, 6.241, 13.538], [7.224, 6.653, 17.088], [3.418, 0.935, 11.907], [10.06, 9.548, 19.013], [4.0, 4.363, 17.295], [3.66, 4.345, 18.622], [7.649, 10.509, 17.267], [5.519, 9.018, 18.515], [6.462, 7.562, 16.405], [1.873, 0.664, 14.169], [6.543, 0.463, 19.753], [4.668, 9.528, 20.995]]}, "notes_on_the_results": {"known_limit": "Where our DFT code holds a lanthanide's 4f shell in the core, it uses pslibrary's PAW files with an added f projector. That projector was set by agreement with VASP, so a repeat in VASP isn't wholly independent. "}, "run_times": ["melt and quench of 2 cells with the learned potential PET-MAD, 64 runs (164 atoms): 3,337 to 7,454 s each on 4 vCPUs (AMD EPYC).", "r²SCAN relaxation in our DFT code, 128 runs (164 atoms): 127 to 736 s each on 16 vCPUs (AMD EPYC, Intel Xeon).", "HSE06 single point in our DFT code, 4 runs (164 atoms): 388 to 731 s each on 16 vCPUs (AMD EPYC, Intel Xeon)."]}